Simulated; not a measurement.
{"formula": "Ba6PtP2", "space_group": "C2/m", "property": "relaxed structure and formation energy", "method": {"name": "r²SCAN+rVV10", "program": "dft", "known_error": "On layered crystals in our tests, it missed measured formation enthalpies by 0.08 eV per atom and volumes by 1.9% on average. Its competing phases and elements may have used any of our builds. Put on one zero, their energies agreed within 0.13 meV per atom in nine of ten, but about one magnetic run in fifty ended in another state."}, "notes": ["A learned potential took the relaxation's first steps, and DFT finished it. No distortion of lower symmetry was looked for, except any that an order of spins or orbitals brings, so the crystal may be unstable against one.", "In our tests the cohesive energies of 22 transition metals missed by 0.4 eV per atom on average, and a compound carries its elements' errors in proportion.", "The states at the Fermi level are averaged over about 0.1 eV.", "A label such as Ba1 counts that element's sites, in the structure's order.", "The formation energy is relative to bcc Ba, fcc Pt and black P (measured enthalpies usually start from red P or else from white P, which lies higher)."], "structure": {"cell": {"a": 20.545, "b": 4.616, "c": 9.316, "beta": 104.65}, "sites": [["Ba", "4i", 0.1568, 0, 0.0973], ["Ba", "4i", 0.1741, 0, 0.5716], ["Ba", "4i", 0.4915, 0, 0.7636], ["Pt", "2a", 0, 0, 0], ["P", "4i", 0.3335, 0, 0.666]], "relaxed_in": "r²SCAN+rVV10", "before_relaxation": {"source": "a calculated one from the Alexandria database", "space_group": "C2/m", "cell": {"a": 20.669, "b": 4.666, "c": 9.525, "beta": 104.47}, "sites": [["Ba", "4i", 0.1573, 0, 0.1045], ["Ba", "4i", 0.1736, 0, 0.5689], ["Ba", "4i", 0.4914, 0, 0.7651], ["Pt", "2a", 0, 0, 0], ["P", "4i", 0.3327, 0, 0.6617]]}}, "values": {"formation_energy_eV_per_atom": -0.894, "cohesive_energy_eV_per_atom": 3.85, "band_gap_eV": 0.0, "states_at_fermi_level_per_eV_per_atom": 0.31, "unenhanced_sommerfeld_coefficient_mJ_per_K2_per_mol_of_atoms": 0.72, "density_g_per_cm3": 4.2, "volume_Å3_per_atom": 47.49, "magnetic_order": "antiferromagnetic", "kind_of_order_is_decided_in_this_method": true, "net_moment_μB_per_formula_unit": 0.0, "dimensions_of_bonding": 2, "is_polar": false, "nearest_neighbours_Å": {"Ba–Pt": 3.12, "Ba–P": 3.14}, "neighbours": {"Ba1": "1 Pt at 3.12 Å and 2 P at 3.16 Å", "Ba2": "3 P at 3.17 Å [BaP₃, with angles of 93°]", "Ba3": "1 P at 3.14 Å and 2 Pt at 3.16 Å", "Pt": "6 Ba (2 at 3.12 and 4 at 3.16 Å) [octahedron, angles 86 to 94°]", "P": "6 Ba (1 at 3.14, 2 at 3.16 and 3 at 3.17 Å) [PBa₆ octahedron, angles 85 to 94°]"}, "energy_above_hull_meV_per_atom": null}, "notes_on_the_results": {"notes": ["The energy above the hull has no value, since the competing phases weren't searched for spins that no one atom holds, which could lower them too. Nor were the elements, so the formation energy may be too low. The crystal's state without spin lies at least 56 meV per atom above the hull, by our list of measured and predicted phases in the same method, and perhaps much more.", "Through its 2 P, Ba1 shares an edge with 1 Ba, and corners with 8 Ba (Ba–P–Ba 85 to 179°). Through its 3 P, Ba2 shares edges with 3 Ba, and corners with 9 Ba (Ba–P–Ba 93 to 179°). Through its 1 P, Ba3 shares corners with 5 Ba (Ba–P–Ba 85 to 179°). That count leaves out Pt.", "The strongest bonds, judged by their lengths, form layers, and the shortest contact between those is Ba–Ba at 5.00 Å.", "The spin density's absolute value adds up to 1.65 μB per formula unit, and the moments within atomic spheres, without their signs, to 0.07. Before it's relaxed, this state lies 11.3 meV per atom below the one without spin. Another pattern of the spins is too close in energy to rank, so the pattern is in doubt, and with it the bands near the Fermi level. DFT often gives a metal weak moments that the real one lacks, so this one's may not be real.", "The lowest ferrimagnetic state lies 3.0 meV per atom above this one, with the full k-points and before either is relaxed.", "Its bands and formation energy have no values with spin–orbit coupling, since the run with it ended with other moments than the run without, which may or may not be the coupling's doing. Those runs have no gap, with the coupling or without it."]}, "run_times": {"relaxation_and_ground_state": ["The learned potential PET-MAD, first guess at the structure, which DFT may not use (9 atoms): 15 s on 4 vCPUs (AMD EPYC).", "r²SCAN+rVV10 single point (9 atoms, 25 k-points, spin-polarised): 31 s on 4 vCPUs (AMD EPYC).", "r²SCAN+rVV10 single point, 2 runs (9 atoms, 96 k-points, light settings): 6 s and 18 s (spin-polarised) on 16 vCPUs (AMD EPYC).", "r²SCAN+rVV10 relaxation, 2 runs (9 atoms): 15 s (240 k-points, 2 steps) and 20 s (96 k-points, 7 steps) on 16 vCPUs (AMD EPYC).", "r²SCAN+rVV10 single point, 20 runs: from 22 s (9 atoms, 48 k-points, spin-polarised, light settings) to 6.2 min (9 atoms, 270 k-points, spin-polarised) on 4 vCPUs (Intel Xeon), summing to 41 min.", "r²SCAN+rVV10 single point (18 atoms, 135 k-points, spin-polarised): 2.4 min on 16 vCPUs (Intel Xeon).", "r²SCAN+rVV10 relaxation (18 atoms, 135 k-points, spin-polarised, 4 steps): 3.8 min on 16 vCPUs (Intel Xeon).", "r²SCAN+rVV10 single point with band energies (18 atoms, 135 k-points, bands at 114 k-points, spin-polarised): 2.4 min on 16 vCPUs (Intel Xeon).", "r²SCAN+rVV10 single point with density of states (18 atoms, 40 k-points, 320-point k-mesh for the density of states, spin-polarised): 1.9 min on 16 vCPUs (Intel Xeon).", "r²SCAN+rVV10+SOC single point with density of states (18 atoms, 40 k-points, 320-point k-mesh for the density of states): 44 min on 16 vCPUs (Intel Xeon).", "Together these used 18 vCPU-hours."]}}